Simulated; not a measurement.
{"formula": "BaLa2Se4", "space_group": "Pnma", "property": "band gap", "method": {"name": "HSE06, without phonons or spin–orbit coupling, but for the values that name the coupling", "program": "dft", "known_error": "In our tests on 150 semiconductors to which it gave 1 to 4 eV, HSE06 missed the measured gap by 0.3 eV on average, and was up to about 1 eV too narrow in ionic ones."}, "notes": ["In our tests on 16 gaps under 4 eV, HSE06 with the coupling was 0.2 eV narrower than measured on average, and it can be 1 eV narrower in an ionic crystal."], "caution": "The crystal's structure or ground state is in some doubt; see the notes after the results.", "values": {"band_gap_eV": 2.21, "gap_type": "direct", "valence_top_at": "Γ", "conduction_bottom_at": "Γ", "least_direct_gap_eV": 2.21, "band_gap_with_spin_orbit_eV": 2.13}, "structure": {"cell": {"a": 12.42, "b": 4.46, "c": 15.631}, "sites": [["Ba", "4c", 0.2361, 0.25, 0.1573], ["La", "4c", 0.3947, 0.25, 0.4002], ["La", "4c", 0.4378, 0.25, 0.8908], ["Se", "4c", -0.0038, 0.25, 0.2814], ["Se", "4c", 0.1521, 0.25, 0.5095], ["Se", "4c", 0.2254, 0.25, 0.811], ["Se", "4c", 0.4396, 0.25, 0.5867]], "relaxed_in": "r²SCAN+rVV10", "starting_structure": "a calculated one from the Alexandria database"}, "ground_state": {"method": "r²SCAN+rVV10", "program": "dft", "energy_above_hull_meV_per_atom": 6, "band_gap_eV": 1.82, "magnetic_order": "none"}, "notes_on_the_results": {"notes": ["The gap with spin–orbit coupling is HSE06's, less the 0.08 eV that the coupling takes from the gap in r²SCAN on this structure.", "The remaining notes are on the crystal's structure and ground state.", "The crystal lies 6 meV per atom above another structure of this formula, one from the Materials Project in space group I-42d."]}, "run_times": {"this_property": ["HSE06 single point with band energies (28 atoms, 10 k-points, bands at 6 k-points): 66 s on 32 vCPUs (Intel Xeon).", "r²SCAN single point (28 atoms, 12 k-points): 48 s on 4 vCPUs (Intel Xeon).", "r²SCAN single point (28 atoms, 60 k-points): 37 s on 16 vCPUs (Intel Xeon).", "r²SCAN single point with band energies (28 atoms, 12 k-points, bands at 36 k-points): 48 s on 16 vCPUs (Intel Xeon).", "r²SCAN single point with band energies (28 atoms, 12 k-points, bands at 4 k-points): 41 s on 4 vCPUs (Intel Xeon).", "r²SCAN+SOC single point with band energies (28 atoms, 12 k-points, with a search for the band edges over many further k-points): 75 s on 16 vCPUs (Intel Xeon).", "Together these used 84 vCPU-minutes.", "Of these, the runs added for a study of the band edges with spin–orbit coupling (methods run: r²SCAN, r²SCAN+SOC) used 49 vCPU-minutes.", "A calculation may also rest on runs that weren't added for it."]}}